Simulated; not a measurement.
{"formula": "V6ZnGa2", "space_group": "P-1", "property": "electric field gradients and quadrupole couplings", "method": {"name": "r²SCAN", "program": "dft", "known_error": "In our tests on 74 crystals, none a known magnet or with a U, 83 quadrupole couplings lay typically 10% from the measured ones, but small ones can be far off, and in four salts with nearly degenerate d orbitals Fe's Mössbauer splittings were mostly 1.6 to 3 times too large."}, "notes": ["The gradients are for atoms at rest. Vzz is the tensor's principal value of largest size. A coupling is the size of eQVzz/h, for the isotope's tabulated quadrupole moment Q (Stone, IAEA, INDC(NDS)-0833, 2021). A site's number counts its element's sites in the structure's order.", "The gradients are those of the magnetic state, whose order, uneven filling of the orbitals or slight distortion can give a site a gradient or an asymmetry that the structure's symmetry forbids. Where it makes a site's atoms differ, the largest is given. An NQR line leaves out the hyperfine field of that order, which would split it.", "The remaining notes are on the crystal's structure and ground state.", "r²SCAN can give a metal moments that are too large, or that the real one lacks, and can choose the wrong order."], "caution": "Some of these results are doubtful; see the notes after them.", "values": {"sites": {"V1": {"Vzz_1e21_V_per_m2": -3.26, "asymmetry": 0.24, "isotope": "51V", "quadrupole_coupling_size_MHz": 4.1, "highest_NQR_line_MHz": 0.873}, "V2": {"Vzz_1e21_V_per_m2": 2.02, "asymmetry": 0.51, "isotope": "51V", "quadrupole_coupling_size_MHz": 2.54, "highest_NQR_line_MHz": 0.529}, "V3": {"Vzz_1e21_V_per_m2": 4.23, "asymmetry": 0.58, "isotope": "51V", "quadrupole_coupling_size_MHz": 5.31, "highest_NQR_line_MHz": 1.1}, "Zn": {"Vzz_1e21_V_per_m2": -3.77, "asymmetry": 0.95, "isotope": "67Zn", "quadrupole_coupling_size_MHz": 11.1, "highest_NQR_line_MHz": 2.97}, "Ga": {"Vzz_1e21_V_per_m2": -6.22, "asymmetry": 0.48, "Vzz_axis": "at 35° to its shortest bond (to V)", "isotope": "69Ga", "quadrupole_coupling_size_MHz": 25.7, "highest_NQR_line_MHz": 13.3}}}, "structure": {"cell": {"a": 2.594, "b": 6.685, "c": 7.42, "alpha": 102.56, "beta": 92.06, "gamma": 93.41}, "sites": [["V", "2i", 0.2512, 0.6547, 0.1059], ["V", "2i", 0.4008, 0.9975, 0.6728], ["V", "2i", 0.449, 0.3439, 0.2323], ["Zn", "1a", 0, 0, 0], ["Ga", "2i", 0.05, 0.3126, 0.5577]], "relaxed_in": "r²SCAN", "starting_structure": "a calculated one from the Alexandria database"}, "ground_state": {"method": "r²SCAN", "program": "dft", "energy_above_hull_meV_per_atom": 118, "magnetic_order": "antiferromagnetic"}, "notes_on_the_results": {"notes": ["By Löwdin's projections, Ga's p orbital along the axis of Vzz holds 1.03 electrons, and the two across it 0.83 each on average. These counts move charge from anions to cations, so they compare only between sites with like neighbours, and to about 0.03 electron. In our tests an imbalance of under 0.2 electron followed the gradient poorly.", "At V1, V2, V3 and Zn, a coarser mesh of k-points may change the gradient by up to a quarter, or by 0.04 × 10²¹ V/m² where it is small.", "Where the asymmetry is near 1, Vzz's sign and axis say little."]}, "run_times": {"this_property": ["r²SCAN single point with electric field gradients, 2 runs (18 atoms, spin-polarised): 1.7 min (384 k-points) and 3.2 min (770 k-points) on 16 vCPUs (AMD EPYC).", "r²SCAN single point (18 atoms, 480 k-points, spin-polarised): 2.9 min on 16 vCPUs (AMD EPYC).", "Together these used 2.1 vCPU-hours."]}}